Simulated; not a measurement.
{"formula": "Hf3TiO8", "space_group": "P-1", "property": "point defect", "of": {"defect": "interstitial Ti"}, "method": {"name": "r²SCAN supercell at one k-point, searched from several starting structures in PBEsol, relaxed in VASP, given its energies by single points in our DFT code, corrected for its size, and set against HSE06's band edges, with VASP's changes of energy in a larger supercell of 192 atoms", "program": "VASP 6.6.1 for the supercells' structures, with our DFT code for their energies, our DFT code for the band edges and the permittivity, and pydefect 0.10.1 for the correction", "known_error": "This sort of defect wasn't checked systematically, but donors' levels deeper than 0.1 eV were 0.4 eV from measured ones on average, and anion vacancies' 0.6 eV; formation energies were 0.5 eV off for Schottky and Frenkel pairs, nearly all in halides, and a like calculation of neutral oxygen vacancies was 0.8 eV off; those tests had no larger supercell. All those tests but the oxygen vacancies' had VASP's energies for the supercells, and not our DFT code's. The cells weren't relaxed again in our DFT code, which would usually change the energies only slightly. A capture's relaxation and emission peak are more sensitive to that."}, "notes": ["Charges from +4 to +2 were calculated, in a supercell of 96 atoms whose images lie 10.5 Å apart. There, at one mean-value k-point, away from Γ, VASP relaxed 51 defect structures with PBEsol, and then, with r²SCAN, the best at each charge that the defect held. A relaxation stops, often at its first step in the second functional, once it is predicted to gain under 4 meV more in the first or 8 meV in the second, and that gain is counted. One that runs out of steps may have up to 50 meV left. The size correction (after Kumagai and Oba) uses a static permittivity of 18 to 30 by axis.", "Where Ti has a partly filled d or f shell, its levels are less sure, since r²SCAN misplaces such a shell.", "The remaining notes are on the crystal's structure and ground state.", "In a wide-gap oxide of Ti, V, Nb, Ta, Mo or W, the gap in r²SCAN is typically 0 to 15% below the measured edge of absorption, by our tests."], "caution": "Some of these results are doubtful; see the notes after them.", "values": {"host_band_gap_eV": 4.59, "stable_charges": [4, 3, 2, 1], "further_charges_may_be_stable": true, "transition_levels": [{"charges": "+4/+3", "above_valence_band_eV": 2.15, "below_conduction_band_eV": 2.44}, {"charges": "+3/+2", "above_valence_band_eV": 3.07, "below_conduction_band_eV": 1.51}, {"charges": "+2/+1", "above_valence_band_eV": null, "below_conduction_band_eV": null}], "formation_energy_with_fermi_level_at_valence_band_top_eV": {"+4": -9.73, "+3": -7.58, "+2": -4.51, "+1": null}, "formation_energy_with_fermi_level_in_mid_gap_eV": -0.7, "growth_for_these_energies": {"favours_the_defect": "most", "chemical_potentials_from_elements_at_0_K_eV": {"Ti": -1.98}, "in_equilibrium_with": ["the phases into which the crystal would decompose, in its place", "solid TiO₂ from the Materials Project", "solid Ti₅O₉"]}, "opposite_growth": {"chemical_potentials_from_elements_at_0_K_eV": {"Ti": -7.78}, "in_equilibrium_with": ["the phases into which the crystal would decompose, in its place", "O₂ gas at 1000 K and 1 bar", "solid TiO₂ from the Materials Project"], "adds_to_formation_energy_eV": 5.8}, "unpaired_electrons": {"+4": 0, "+3": 1, "+2": 0}, "capture_of_a_carrier": {"charge_before": 4, "captures": "electron", "zero_phonon_line_eV": 2.44, "relaxation_energy_eV": 1.03, "mean_phonon_energy_meV": 66, "huang_rhys_factor": null, "classical_barrier_to_nonradiative_capture_eV": null, "emission_peak_if_radiative_eV": 1.41, "emission_width_at_300_K_eV": 0.66}}, "structure": {"cell": {"a": 5.044, "b": 5.26, "c": 10.203, "alpha": 90.66, "beta": 90.83, "gamma": 99.17}, "sites": [["Hf", "2i", 0.2154, 0.2859, 0.4804], ["Hf", "2i", 0.2183, 0.2916, 0.9786], ["Hf", "2i", 0.2201, 0.794, 0.7704], ["Ti", "2i", 0.2484, 0.7938, 0.2731], ["O", "2i", 0.0391, 0.0346, 0.6243], ["O", "2i", 0.0505, 0.0217, 0.1219], ["O", "2i", 0.0613, 0.533, 0.6248], ["O", "2i", 0.0633, 0.5293, 0.1342], ["O", "2i", 0.4273, 0.6471, 0.407], ["O", "2i", 0.426, 0.6567, 0.9168], ["O", "2i", 0.4337, 0.137, 0.3383], ["O", "2i", 0.4449, 0.16, 0.8323]], "relaxed_in": "r²SCAN", "starting_structure": "an ordered model of a disordered alloy, made by putting other elements into a structure from the Materials Project or the Crystallography Open Database and relaxing it with the learned potential PET-OMat"}, "ground_state": {"method": "r²SCAN", "program": "our DFT code", "energy_above_hull_meV_per_atom": 27, "magnetic_order": "none"}, "notes_on_the_results": {"notes": ["Aligned by the mean electrostatic potential, HSE06's valence-band top lies 0.67 eV below r²SCAN's, and its conduction-band bottom 0.63 eV above r²SCAN's, whose gap is 3.29 eV with the supercell's settings. These values leave out spin–orbit coupling, which hardly changes the ground state's gap. Unless it is said below, a deep level stays put while those edges move, so its depth changes by that edge's shift.", "The formation energies and levels are from single points in our DFT code with r²SCAN, at the same k-point, on the structures that VASP relaxed: the perfect cell's and the defect's at charges of +4, +3 and +2. The elements' energies are our DFT code's too, as the chemical potentials are. The structures, the spins, the orbitals that decide which states count, the band masses, the changes in the larger supercell and the relaxation that follows a capture are VASP's. So are r²SCAN's own gap and band edges above, and the energy by which the perfect crystal traps a carrier, which therefore compares only roughly with the energies here.", "With r²SCAN, VASP also relaxed the states that are stable or nearly so in a larger supercell, of 192 atoms whose images lie 13.4 Å apart, and corrected them likewise. That changed their energies by +0.26 eV at +4, +0.12 eV at +3 and +0.04 eV at +2. The results include those changes, while the structures, the relaxation that follows a capture and any other state's energy are the first cell's. Counting from the valence-band top, the first cell alone gave (+4/+3) at 2.29 eV; (+3/+2) at 3.15 eV; (+2/+1) not settled; (+1/0) not settled. A still larger cell might move (+4/+3) and the formation energy by up to as much again, either way.", "The level (+2/+1) isn't settled: at a charge of +1, its electron might trap itself in so polar a crystal, and no distortion that would trap it was calculated. It isn't known whether the defect can turn negative.", "At a charge of +4, it has 5 O at 1.85 to 2.01 Å. At a charge of +3, with one unpaired electron and 92% of the atoms' spin on two Ti, it has 5 O at 1.93 to 1.99 Å. At a charge of +2, it has 6 O at 1.96 to 2.36 Å and 1 Ti at 2.28 Å.", "These energies put the crystal 27 meV per atom above its competing phases of other formulas, which is within the functional's error, so it is taken as level with them, which narrows the chemical potentials' range or fixes them. From its element at 0 K, whatever else that would form, it costs 1.98 eV less.", "At a charge of +4 the defect can capture an electron from the conduction-band bottom, which frees 2.44 eV. The atoms then move, by 4.4 amu^½ Å in mass-weighted distance, and give 1.03 eV to phonons, so the emission peaks at 1.41 eV. Of that relaxation, 0.22 eV is the correction for the cell's size, mostly for the ions' polarisation beyond it. The motion and its forces are only those within the cell. By the forces that set off that motion, the phonons' mean energy is 66 meV. That makes the band 0.61 eV wide at half its height in the cold, and 0.66 eV at 300 K. The classical barrier to capture and the Huang–Rhys factor are too sensitive to the small forces that were left on the initial structure to be given. Any error in HSE06's gap passes into these energies. Stiff modes rule the phonons' mean energy, and far softer ones the atoms' motion, so a Huang–Rhys factor made from that energy couldn't be trusted. This isn't the light of a transition within Ti's own d or f shells, which wasn't calculated. The electron is taken from its band's edge, though by this method it first traps itself in this crystal, by 0.73 eV, which would lower the zero-phonon line by as much. In our tests in GaN, this method's emission peaks were 0.15 to 0.9 eV too low.", "These further numbers aren't settled. With a calculated band mass of 5.3 free-electron masses, a hydrogen-like model would bind the electron at a charge of +1 by roughly 0.55 eV, though it doesn't hold for so tight an orbit.", "Whether a charge more negative than +1 is stable isn't known, since that turns on an energy that this method can't give.", "These numbers aren't settled, and are only for information. With the Fermi level at the valence-band top, the formation energy came out at −0.13 eV or less at a charge of +1 and 4.36 eV or less at 0. A bound isn't a run's energy, but that of the next charge with a weakly bound carrier added.", "O₂ is taken as no richer than at 1000 K and 1 bar, and all else is at 0 K. With the Fermi level less than 2.53 eV above the valence-band top its energy is below zero, so it would form until it had pushed the Fermi level back.", "The size correction reaches 1.7 eV in the first supercell, so the energy at a charge of +4 is less sure. Each charge's spin was chosen at a k-point that splits degenerate levels, and in PBEsol unless another came close there, so a higher one may be the true one. Only its likeliest places were calculated, so a lower one may have been missed. Only the nearest neighbours are listed, so longer bonds may be left out. In such a compound of Ti, HSE06's gap may be too wide as well as too narrow, and the levels' depths err with it. The edges' error also passes into the formation energies of charged states, and of those with a shallow or localised carrier."]}, "run_times": {"this_property": ["Our DFT code, r²SCAN single point, 5 runs: from 21 s (24 atoms, 40 k-points) to 4.6 min (97 atoms, 1 k-point, spin-polarised, charged cell) on 4 vCPUs (Intel Xeon), summing to 11 min.", "Our DFT code, HSE06 single point with band energies (24 atoms, 18 k-points, bands at 7 k-points): 2.8 min on 16 vCPUs (AMD EPYC).", "Our DFT code, r²SCAN single point with band energies (24 atoms, 72 k-points, bands at 4 k-points): 32 s on 4 vCPUs (Intel Xeon 6975P-C).", "Our DFT code, r²SCAN DFPT Γ-point phonons, permittivity and Born charges with their ground state (24 atoms, 40 k-points, further k-points of its own for the field's response): 3.3 min on 16 vCPUs (Intel Xeon).", "pydefect, finite-size charge corrections, 60 runs: 2 to 3 s each on 4 vCPUs, summing to 2.2 min.", "Its runs, timed or not, include those on the perfect crystal, and any on an element, but not those behind its hull of competing phases."]}}